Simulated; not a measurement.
{"formula": "Rb5ErMo4O16", "space_group": "P2/c", "property": "Bader charges", "method": {"name": "r²SCAN, with Bader's analysis of the density", "program": "our DFT code", "known_error": "In our tests on ten compounds of lanthanides with 4f in the core, our DFT code's charge on the lanthanide was 0.03 to 0.08 e higher than VASP's, and no other element's differed by more."}, "notes": ["Sites are numbered by element in the order of the structure's list, and are given only where an element's atoms differ by 0.05 e or more.", "A Bader charge is not an oxidation state: in a salt it's usually smaller, and in an alloy it also counts how the atoms share the space.", "Our own script averages the atoms' charges, and gives any maximum of the density on a bond between two like atoms of a non-metal or metalloid to those atoms.", "The remaining notes are on the crystal's structure and ground state.", "Er is calculated as trivalent, with its 4f electrons held in the core, so their moment and levels are left out. Its PAW file is pslibrary's, regenerated with an added f projector that was set by agreement with VASP.", "The gap in r²SCAN is usually too narrow, but the 4f levels that are left out, above all Pr's and Tb's, can really lie inside a wide gap, and make the real one narrower still."], "structure": {"cell": {"a": 11.505, "b": 8.019, "c": 11.17, "beta": 113.53}, "sites": [["Rb", "2e", 0, 0.113, 0.25], ["Rb", "4g", 0.089, 0.3707, 0.6437], ["Rb", "4g", 0.3919, 0.1545, 0.8423], ["Er", "2f", 0.5, 0.409, 0.25], ["Mo", "4g", 0.2133, 0.1532, 0.0542], ["Mo", "4g", 0.3022, 0.3516, 0.4432], ["O", "4g", 0.1294, 0.2904, 0.1117], ["O", "4g", 0.1433, 0.4058, 0.3944], ["O", "4g", 0.1495, 0.1736, 0.8832], ["O", "4g", 0.1902, 0.0492, 0.6006], ["O", "4g", 0.3197, 0.142, 0.4147], ["O", "4g", 0.3732, 0.4711, 0.3537], ["O", "4g", 0.3838, 0.388, 0.6159], ["O", "4g", 0.3807, 0.2119, 0.1201]], "relaxed_in": "r²SCAN", "starting_structure": "a calculated one from the Materials Project"}, "values": {"mean_charges_e": {"Rb": 0.89, "Er": 2.28, "Mo": 2.69, "O": -1.09}, "charges_of_unlike_sites_e": {"O1": -1.04, "O2": -1.02, "O3": -1.07, "O4": -1.06, "O5": -1.02, "O6": -1.16, "O7": -1.16, "O8": -1.21}, "mean_basin_volumes_Å3": {"Rb": 25.6, "Er": 13.1, "Mo": 11.1, "O": 17.9}}, "ground_state": {"method": "r²SCAN", "program": "our DFT code", "energy_above_hull_meV_per_atom": 0, "magnetic_order_without_4f_moments": "none"}, "run_times": {"this_property": ["Our DFT code, r²SCAN single point with Bader charges (52 atoms, 48 k-points): 54 s on 16 vCPUs (AMD EPYC)."]}}